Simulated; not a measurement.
{"formula": "CaY2BiO6", "space_group": "R3", "property": "effective masses", "method": {"name": "r²SCAN without spin–orbit coupling or phonons, as the bare bands' conductivity masses, averaged over each edge's carriers at 300 K", "program": "The DFT code and BoltzTraP2 26.3.1"}, "notes": ["A carrier's mass is the harmonic mean over directions.", "The distance to the next band is the least at one k-point, among the states within 0.1 eV of the edge.", "The moments are held in their order, which a real crystal may have lost at 300 K. Another order, even of nearly the same energy, can halve or double a heavy mass.", "Values are capped at 50 mₑ. A heavier mass is only rough, and the interpolation's noise can make it far too light.", "The remaining notes are on the crystal's structure and ground state.", "r²SCAN can choose the wrong magnetic order, or give one to a crystal that really has none."], "caution": "Some of these results are doubtful; see the notes after them.", "values": {"electron_mass_mₑ": 35, "electron_masses_by_direction_mₑ": {"in the ab plane": 31, "along c": 49}, "electron_density_of_states_mass_mₑ": 22, "effective_density_of_conduction_states_at_300_K_per_cm3": 2.6e+21, "distance_to_the_next_conduction_band_of_its_spin_eV": 3.78, "hole_mass_mₑ": 33, "hole_masses_by_direction_mₑ": {"in the ab plane": 28, "along c": "over 50"}, "hole_density_of_states_mass_mₑ": 26, "effective_density_of_valence_states_at_300_K_per_cm3": 3.2e+21, "distance_to_the_next_valence_band_of_its_spin_eV": 1.31}, "structure": {"cell": {"a": 5.832, "c": 15.132}, "sites": [["Ca", "3a", 0, 0, 0], ["Y", "3a", 0, 0, 0.2194], ["Y", "3a", 0, 0, 0.7198], ["Bi", "3a", 0, 0, 0.5071], ["O", "9b", 0.0399, 0.3679, 0.7813], ["O", "9b", 0.0571, 0.6802, 0.2772]], "relaxed_in": "r²SCAN", "starting_structure": "a calculated one from the Alexandria database"}, "ground_state": {"method": "r²SCAN", "program": "dft", "energy_above_hull_meV_per_atom": 79, "magnetic_order": "antiferromagnetic", "kind_of_order_is_decided_in_this_method": false}, "notes_on_the_results": {"notes": ["Holes: 27.6 mₑ in the ab plane and 55 along c, with a harmonic mean of 33.2. Their density-of-states mass, with all bands and valleys, is 25.6 mₑ. At the edge's own wavevector, the next band of its spin lies 1.39 eV lower. Among the states within 0.1 eV of the edge, that vertical distance falls to about 1.31 eV.", "The gap of these bands, 0.60 eV, is well under HSE06's, 1.29, so their edges may be other states than the real ones, or have other shapes.", "The magnetic cell is twice as large as the crystal's primitive cell. That folds the bands, so the next band can be the same one, brought from another wavevector.", "The remaining notes are on the crystal's structure and ground state.", "The magnetic order is undecided, since the lowest states are too close to rank with confidence.", "The gap depends on the order: in r²SCAN and on the same k-points, another state, with a net moment of 1.0 μB per formula unit, has a gap that is 0.35 eV narrower.", "Where a spin is spread over several atoms, as here, the gap in r²SCAN was typically about half of HSE06's in our tests.", "By the formula's charges, its Bi has a partly filled s shell, so in the real crystal those ions may split into two valences, and have no moments. In our tests the lowest forms of BaBiO₃, SrBiO₃ and BiO₂ had two Bi sites and no moments."], "on_the_method": {"known_error": "We have no test on magnets or on bands as narrow as its electrons' and holes', whose masses depend strongly on the functional, and whose real carriers often hop as small polarons."}}, "run_times": {"this_property": ["r²SCAN single point with band energies, 5 runs (20 atoms, 196 k-points, spin-polarised): from 15 s (bands at 2 k-points) to 1.9 min (bands at 320 k-points) on 16 vCPUs (AMD EPYC), summing to 5.2 min.", "BoltzTraP2, band interpolation and Boltzmann transport (20 atoms, 4 bands, 120 irreducible k-points): 4 s on 4 vCPUs (AMD EPYC).", "Together these used 83 vCPU-minutes."]}}